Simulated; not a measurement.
{"formula": "Cu2ZnGeTe3S", "space_group": "Cm", "property": "surface energy and work function", "of": {"face": "(1 1 0)", "terminations": ["half a plane of Zn, with Te at 0.49 Å beneath it as cut", "half a plane of Zn, with Te at 0.77 Å beneath it as cut"]}, "method": {"name": "r²SCAN+rVV10 on a slab", "program": "dft", "known_error": "In our r²SCAN tests, work functions were 0.2 eV too low on average and up to 0.7 (37 faces of 16 crystals), and five elements' mean surface energies within 21% of measurement; compounds' are untested."}, "notes": ["The surface stress is rough: in our test on one face of a metal, it went from 0.8 to 1.9 N/m with the mesh and the thickness.", "The cut leaves half of one plane on each side, and a face that ends in a whole plane can have very different values.", "The cut breaks 5.3 Cu–Te (2.54 to 2.57 Å), 4.0 Zn–Te (2.63 to 2.68 Å) and 1.3 Zn–S (2.37 Å) bonds per nm², for the two new faces together.", "The slab's two sides differ, so its energy and stress are their means, and any pair of numbers is in the order of the terminations.", "The slab is bare and stoichiometric. A learned potential (PET-OMat) chose its cut and starting positions, from which r²SCAN+rVV10 relaxed it, with its middle held. A reconstruction may have been missed, and no other thickness was tried.", "The values leave out spin–orbit coupling.", "The remaining notes are on the crystal's structure and ground state.", "r²SCAN+rVV10 puts Cu's and Ag's filled d levels too high, so such a compound's gap is typically 0.6 to 1.1 eV too narrow, and can close."], "caution": "Some of these results are doubtful; see the notes after them.", "values": {"mean_surface_energy_J_per_m2": 0.56, "work_function_eV": null, "mean_tensile_surface_stress_averaged_over_directions_N_per_m": 0.1, "outer_atoms_move_out_from_slab_middle_A": [{"Zn": -1.45}, {"Zn": -2.08}]}, "structure": {"cell": {"a": 8.185, "b": 8.263, "c": 7.051, "beta": 124.96}, "sites": [["Cu", "4b", 0, 0.2235, 0], ["Zn", "2a", 0.4655, 0, 0.4591], ["Ge", "2a", 0.0059, 0, 0.4673], ["Te", "2a", 0.613, 0, 0.2034], ["Te", "4b", 0.1221, 0.2503, 0.7407], ["S", "2a", 0.112, 0, 0.2246]], "relaxed_in": "r²SCAN+rVV10", "starting_structure": "a calculated one from the Open Quantum Materials Database", "slab": {"atoms": 48, "thickness_A": 15.6, "surface_cell": {"a": 7.05, "b": 10.9, "gamma": 102.5}}}, "ground_state": {"method": "r²SCAN+rVV10", "program": "dft", "energy_above_hull_meV_per_atom": 61, "magnetic_order": "none"}, "notes_on_the_results": {"notes": ["The crystal has next to no gap, but the slab has one of 0.50 eV, and its Fermi level is taken at the middle of that. So its levels are unreliable, and aren't given as values.", "Relaxing forms new Cu–Zn bonds of 2.50 Å.", "It moves Zn atoms by up to 2.2 Å, so the values are of a face that has rearranged, and may no longer end as it was cut.", "Another cut of this face gives 0.65 J/m², as the mean of its two sides."]}, "run_times": {"this_property": ["The learned potential PET-OMat, first guess at the structure, which DFT may not use (8 atoms): 9 s on 4 vCPUs (Intel Xeon).", "The learned potential PET-OMat, screening and relaxations of candidate slabs, 3 runs (at most 112 atoms): from 61 s (1 face) to 2.9 min (13 faces) on 16 vCPUs, summing to 5.0 min.", "r²SCAN+rVV10 relaxation in a fixed cell, 5 runs (cell with vacuum): from 60 s (32 atoms, 30 k-points, 4 steps) to 5.0 min (48 atoms, 24 k-points, 9 steps) on 16 vCPUs (AMD EPYC), summing to 13 min.", "r²SCAN+rVV10 single point, 9 runs: from 36 s (8 atoms, 1,200 k-points) to 2.9 min (48 atoms, 40 k-points, cell with vacuum) on 16 vCPUs (AMD EPYC), summing to 16 min.", "r²SCAN+rVV10 single point with band energies, 2 runs (cell with vacuum): 2.2 min (24 atoms, 100 k-points, bands at 38 k-points) and 3.4 min (48 atoms, 40 k-points, bands at 17 k-points) on 16 vCPUs (AMD EPYC).", "Together these used 10 vCPU-hours.", "These runs were for 5 cuts of its faces together."]}}